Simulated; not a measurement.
{"formula": "Y2InSbO7", "space_group": "Imma", "property": "spin–orbit splittings at the band edges", "method": {"name": "r²SCAN with spin–orbit coupling", "program": "dft", "known_error": "In our tests on 11 semiconductors with no atom heavier than tellurium, r²SCAN's split-off energies were typically 5% under the measured ones (in Carrier and Wei, arXiv:cond-mat/0403409), while its gaps are usually too narrow, and its spin splittings have had only one test against measurement (Sakano et al., arXiv:1205.3005)."}, "notes": ["The bands, and so the gap, were made self-consistent with spin–orbit coupling, with no atom moved.", "The crystal has an inversion, which with time reversal keeps every level twofold, so no band's spins are split.", "The remaining notes are on the crystal's structure and ground state.", "The gap in r²SCAN is typically 20 to 30% too narrow, by our tests."], "values": {"r²SCAN_gap_without_the_coupling_eV": 3.08, "r²SCAN_gap_with_the_coupling_eV": 3.09, "valence_top_at": "Γ", "conduction_bottom_at": "Γ", "valence_spin_splitting_meV": 0, "valence_spin_splitting_coefficient_α_eV_Å": 0, "conduction_spin_splitting_meV": 0, "conduction_spin_splitting_coefficient_α_eV_Å": 0}, "measured": ["Measured on Y2InSbO7 (pyrochlore, Fd-3m): optical gap 2.62 eV."], "structure": {"cell": {"a": 7.28, "b": 7.468, "c": 10.408}, "sites": [["Y", "4a", 0, 0, 0], ["Y", "4c", 0.25, 0.25, 0.25], ["In", "4d", 0.25, 0.25, 0.75], ["Sb", "4b", 0, 0, 0.5], ["O", "4e", 0, 0.25, 0.1298], ["O", "4e", 0, 0.25, 0.4342], ["O", "4e", 0, 0.25, 0.8564], ["O", "16j", 0.2011, 0.0229, 0.6252]], "relaxed_in": "r²SCAN", "starting_structure": "a guess, made by putting other elements into another crystal's structure, and relaxing or resizing it with learned potentials"}, "ground_state": {"method": "r²SCAN", "program": "dft", "energy_above_hull_meV_per_atom": 0, "magnetic_order": "none"}, "notes_on_the_results": {"notes": ["Without the coupling, neither edge is a threefold level that lies clear of the other bands, so no split-off energy is given."]}, "run_times": {"this_property": ["r²SCAN+SOC single point with band energies (22 atoms, 45 k-points, with a search for the band edges over many further k-points): 24 s on 16 vCPUs (AMD EPYC)."]}}